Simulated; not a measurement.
{"formula": "Ag2GeS3", "space_group": "Cmc2_1", "property": "relaxed structure and ground state", "method": {"name": "vdW-DF-cx", "program": "VASP 6.6.1", "in_general": "The crystal is relaxed with density functional theory in VASP, a plane-wave PAW code, using vdW-DF-cx, a nonlocal van der Waals functional, with spin. DFT starts from a learned potential's guess (PET-MAD or PET-OMat) where that lies near the starting structure, and from the starting structure too where the guess goes far. A few collinear magnetic orders are tried wherever a moment survives, and the relaxation keeps the starting symmetry unless such an order lowers it. All this is at 0 K, for perfectly ordered crystals, without zero-point energy, spin–orbit coupling or a Hubbard U. VASP gives the energies, forces and stresses, and our own optimiser moves the atoms and the cell, with the stress corrected for the finite cutoff."}, "values": {"volume_Å3_per_atom": 21.82, "density_g_per_cm3": 4.88, "formation_energy_eV_per_atom": -0.207, "band_gap_eV": 0.41, "least_direct_gap_eV": 0.61, "magnetic_order": "none"}, "structure": {"cell": {"a": 11.599, "b": 6.985, "c": 6.463}, "sites": [["Ag", "8b", 0.1504, 0.1461, 0], ["Ge", "4a", 0, 0.3389, 0.4641], ["S", "4a", 0, 0.3572, 0.8281], ["S", "8b", 0.1609, 0.1928, 0.382]], "relaxed_in": "vdW-DF-cx", "starting_structure": "a calculated one from the Materials Project", "before_relaxation": {"space_group": "Cmc2_1", "cell": {"a": 11.824, "b": 7.03, "c": 6.446}, "sites": [["Ag", "8b", 0.1554, 0.1498, 0], ["Ge", "4a", 0, 0.3392, 0.4721], ["S", "4a", 0, 0.3598, 0.8358], ["S", "8b", 0.1563, 0.1938, 0.3896]]}}, "notes_on_the_results": {"notes": ["Relaxed Ag₂GeS₃: space group Cmc2_1, 12 atoms in the primitive cell, 21.82 Å³ per atom, 4.88 g/cm³", "Neighbours: Ag has 4 S (2 at 2.49, 1 at 2.54 and 1 at 2.58 Å) [AgS₄ tetrahedron, angles 101 to 117°]. Ge has 4 S (2 at 2.19, 1 at 2.30 and 1 at 2.36 Å) [GeS₄ tetrahedron, angles 105 to 117°]. S1 has 2 Ge at 2.30 and 2.36 Å and 2 Ag at 2.54 Å. S2 has 1 Ge at 2.19 Å and 3 Ag (2 at 2.49 and 1 at 2.58 Å). The shortest Ag–Ag distance is 3.49 Å, Ag–Ge 3.72 Å and Ge–Ge 3.94 Å.", "Formation energy: −0.207 eV per atom, from fcc Ag (space group Fm-3m), Ge (space group Fd-3m) and orthorhombic S₈ (space group Fddd).", "Magnetism: no moments survive from a start with parallel spins.", "Band gap (vdW-DF-cx): 0.41 eV, indirect, from a point near k = (1, 0.17, 0) to Γ. The least direct gap is 0.61 eV, at Γ. Here k is in the reciprocal axes of the conventional cell."]}, "run_times": {"this_calculation": ["VASP, vdW-DF-cx single point, 3 runs (12 atoms): from 43 s (3×3×3 k-mesh, spin-polarised, light settings) to 2.2 min (128 k-points) on 16 vCPUs (AMD EPYC), summing to 4.7 min.", "The learned potential PET-OMat, finite-difference Hessian to precondition DFT's relaxation (12 atoms): 11 s on 4 vCPUs (AMD EPYC).", "VASP, vdW-DF-cx relaxation (12 atoms, 36 k-points, 4 steps): 4.3 min on 16 vCPUs (AMD EPYC).", "VASP, vdW-DF-cx single point with band energies (12 atoms, 96 k-points, bands at 115 k-points): 3.5 min on 16 vCPUs (Intel Xeon).", "Together these used 3.3 vCPU-hours."]}}